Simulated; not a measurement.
{"material": "amorphous SiO₂/largely crystalline HfO₂ with an oxide layer of 50% Tc and 50% Y, at 3.6×10¹⁴ cations/cm²", "family": "thinner and thicker dipole layers between amorphous silica and largely crystalline hafnia", "design": {"dopant": "Tc", "codopant": "Y", "share": 50, "cations": 4}, "added_cations_1e14_per_cm2": {"Tc": 1.81, "Y": 1.81}, "method": "Learned potentials made this structure. NEP89 quenched the two films, and PET-MAD relaxed them, and then, with every mass set to 25 u, melted the middle of the stack at 5000 K, held it at 3200 K for 4.5 ps, cooled it to 1400 K in 9 ps and then to 100 K, and relaxed it. r²SCAN at 500 eV (PAW, Γ point, dipole correction) then relaxed it for up to 12 steps, towards 0.12 eV/Å. Atoms tagged 0 stayed where the potentials put them, and those tagged 2 moved as one body. The undoped stacks' and crystalline oxides' values were calculated beforehand in the DFT code, with the same PAW files. A threshold shift is the vacuum step of a blank, which is the same stack with a layer of HfO₂, less this stack's. In trials with Tc alone, at eight cations a cell, no chain of bonds joined the silica to the hafnia in 8 of 11 cells. The shift of such a cell is that of two separate faces with the oxide between them, and not of a bonded gate stack. The blank's layer has as many cations as this one. What HSE06 adds to the blank is taken from a blank with eight. No cell was tested for whether bonds still join the silica to the hafnia.", "check_against_measurements": "At this dose the method failed its check. With La, Al and Y, mean shifts from the blank were 0.165 V off, where predicting no shift gives 0.166, though the three came out in the measured order. From the stack with no layer, which wasn't the check's zero, they were 0.05 V off. The measured values were interpolated or scaled from other doses, and the other elements and quantities are unchecked at this one. No measured shift was compared for Tc. Measured with Y alone, in other stacks: −0.14 V for 0.1 nm of its oxide, and −0.22 V for 0.7 nm (Zheng et al., IEEE Transactions on Electron Devices, 2022).", "limits": "There is no silicon channel, gate metal or fixed charge, and the layer was put at the interface by hand. The potentials have no explicit long-range electrostatics. PET-MAD's energies favour large dipoles more than r²SCAN's do, so it probably exaggerates differences between layers. The slab's free faces can set its gap. The melt's height is fixed by an assumed volume for each oxide, which the added thickness mostly repeats.", "note": "This is one small glass. Its step scatters from glass to glass by 0.6 to 1.2 V, depending on the layer, so only the mean of many is a prediction. A state's shares are as the DFT code divides it among the atoms, and another division would give other shares.", "zero_of_the_shifts": "The blank only adds HfO₂ to HfO₂, which should shift nothing, yet its vacuum step lies 0.21 ± 0.05 V from that of the stack with no layer, for an unknown cause. So the zero of these shifts is unsure by about that much, and those from the blank were mostly more negative than the measured ones.", "threshold_shift_of_all_cells_V": {"mean": -0.266, "standard_error": 0.083, "cells": 114, "mean_from_the_stack_with_no_layer": -0.044}, "r2SCAN": {"vacuum_step_hafnia_less_silica_eV": -2.348, "slab_gap_eV": 1.703, "highest_filled_state_shares": {"O": 0.95, "Si": 0.03, "Hf": 0.01, "Tc": 0.0, "Y": 0.01}, "lowest_empty_state_shares": {"O": 0.5, "Si": 0.0, "Hf": 0.02, "Tc": 0.47, "Y": 0.0}, "threshold_shift_V": 0.816, "largest_force_left_eV_per_angstrom": 0.111, "dopants": {"Tc": {"effective_coordination_number": 3.97, "oxygen_bond_angstrom": 1.715, "share_of_its_oxygens_on_Si": 0.0, "share_of_its_oxygens_on_Hf": 0.5}, "Y": {"effective_coordination_number": 4.33, "oxygen_bond_angstrom": 2.218, "share_of_its_oxygens_on_Si": 0.56, "share_of_its_oxygens_on_Hf": 0.56}}, "Si_O_Si_bridges": 42, "oxygens_on_one_Si": 12, "O_O_bonds": 0}, "structure_from_the_learned_potentials": {"cell_angstrom": [10.5, 10.5, 29.0], "elements": "O O O O O O Si O Si Si Si O O O O O Si Si Si O O O O O O Si Si Si O O O Si O O O O Si O O O O Si O O O O Si Si O O Si Si O O Si O O O O O Si Si Si Si O O O Si O O O Si O O Hf O O Hf Hf Hf O O O Hf O O O O Hf O O O Hf O O Hf O O O O Hf O Hf O O Hf O O O O O O Hf Hf Hf O Hf Hf O O O Hf Hf O Hf O O O Hf O Hf O O O O O O O O Hf Hf O O Hf O O O O Tc Y Tc O O O Y O O O", "tags": "01000110010010111010110110011101111010000110111101110000110000011010101022221112112112212212212122211122122221112211111112221112121121212122221111111111111111", "positions_angstrom": [[2.609, 7.785, 8.407], [6.447, 5.614, 11.825], [5.663, 5.964, 8.624], [4.306, 8.141, 6.458], [8.296, 1.01, 6.295], [7.86, 7.976, 12.101], [9.354, 2.443, 11.378], [8.242, 5.737, 7.618], [5.286, 4.387, 8.557], [8.967, 4.612, 13.459], [10.488, 8.053, 6.572], [6.395, 3.799, 7.548], [5.893, 2.316, 13.096], [2.153, 3.563, 5.838], [4.927, 3.905, 10.064], [1.094, 9.66, 9.743], [3.564, 4.423, 10.835], [8.825, 5.439, 6.132], [1.258, 8.117, 9.27], [3.838, 4.085, 7.895], [5.436, 1.067, 10.656], [1.588, 5.651, 12.775], [0.274, 1.742, 6.128], [5.332, 8.405, 12.067], [9.334, 7.128, 17.625], [6.728, 1.001, 6.625], [0.624, 3.317, 6.372], [4.361, 7.79, 13.232], [7.854, 6.719, 9.883], [10.055, 3.414, 10.273], [6.477, 1.127, 8.253], [5.893, 0.115, 9.403], [3.753, 3.848, 12.342], [6.884, 9.551, 10.162], [10.024, 0.969, 11.031], [6.797, 8.0, 7.642], [0.951, 3.258, 9.434], [1.538, 8.068, 6.054], [9.853, 0.628, 8.323], [2.889, 5.972, 6.383], [6.051, 10.086, 6.201], [2.215, 6.721, 11.76], [1.424, 1.707, 9.401], [4.785, 4.361, 5.478], [4.528, 6.223, 13.691], [2.156, 4.01, 10.161], [3.904, 0.552, 17.404], [0.317, 0.555, 9.644], [9.567, 6.902, 5.834], [8.98, 5.624, 12.179], [6.758, 9.091, 11.738], [7.771, 6.456, 11.485], [9.976, 4.324, 5.803], [4.895, 9.647, 8.523], [7.15, 6.618, 8.436], [6.222, 2.207, 5.641], [2.857, 7.957, 12.624], [1.181, 7.25, 10.62], [7.487, 4.775, 5.369], [0.604, 3.731, 7.927], [3.409, 4.463, 6.361], [5.507, 8.925, 7.204], [6.265, 3.812, 5.927], [6.485, 1.43, 11.886], [3.472, 6.039, 10.926], [0.049, 7.833, 8.224], [7.752, 2.22, 11.218], [2.859, 7.511, 6.823], [7.463, 4.42, 14.124], [9.984, 9.557, 6.223], [6.925, 10.495, 12.567], [9.77, 0.587, 6.716], [8.915, 3.566, 21.617], [1.922, 8.817, 21.624], [7.165, 10.23, 22.102], [3.665, 1.171, 23.631], [0.148, 2.931, 19.444], [1.8, 1.869, 19.78], [2.425, 7.813, 19.744], [5.417, 2.318, 23.205], [9.566, 3.179, 12.846], [3.615, 9.512, 20.062], [3.671, 8.862, 23.582], [5.594, 4.533, 13.264], [5.814, 7.473, 17.582], [1.918, 6.095, 21.814], [7.168, 6.421, 23.626], [7.084, 7.351, 19.781], [7.167, 4.98, 22.101], [1.918, 3.567, 21.62], [5.127, 1.629, 17.85], [5.42, 3.564, 21.618], [3.666, 10.23, 22.105], [9.936, 5.47, 19.855], [8.917, 8.814, 21.62], [5.381, 8.704, 19.405], [0.168, 6.421, 23.628], [5.416, 0.843, 21.816], [7.167, 1.172, 23.627], [9.755, 5.228, 14.744], [7.582, 0.497, 18.048], [9.152, 9.898, 18.09], [8.916, 2.318, 23.202], [3.668, 3.612, 23.576], [1.973, 5.374, 16.238], [1.919, 7.566, 23.206], [1.918, 0.844, 21.816], [0.166, 1.172, 23.629], [3.669, 6.419, 23.627], [2.105, 8.428, 17.951], [4.264, 6.942, 19.635], [0.345, 8.23, 19.713], [0.167, 10.231, 22.105], [3.668, 4.98, 22.1], [8.91, 3.862, 19.166], [3.726, 2.08, 20.181], [5.973, 8.691, 15.997], [9.127, 7.284, 19.594], [7.129, 4.627, 20.05], [3.787, 0.835, 15.826], [9.724, 0.68, 13.976], [5.418, 7.567, 23.202], [1.917, 2.317, 23.204], [0.166, 8.863, 23.58], [5.447, 2.773, 19.566], [0.565, 0.268, 19.947], [6.789, 10.187, 19.701], [8.917, 0.842, 21.814], [0.656, 9.75, 18.233], [5.416, 8.815, 21.617], [8.547, 6.067, 16.172], [6.812, 0.043, 16.222], [5.418, 6.092, 21.812], [9.108, 1.847, 16.424], [7.165, 8.863, 23.577], [7.541, 2.303, 18.925], [7.167, 3.614, 23.578], [1.035, 2.587, 15.012], [0.164, 3.614, 23.575], [0.167, 4.982, 22.102], [8.918, 7.567, 23.205], [8.918, 6.094, 21.814], [7.55, 4.986, 17.561], [6.043, 5.837, 18.742], [4.751, 4.344, 18.745], [10.164, 4.449, 17.377], [4.553, 3.803, 14.925], [0.65, 0.016, 16.206], [1.384, 4.685, 17.685], [2.491, 4.367, 14.145], [10.381, 1.327, 15.366], [1.848, 5.748, 18.946], [7.406, 7.451, 15.408], [4.663, 8.67, 14.566], [5.492, 1.928, 15.311], [2.429, 0.672, 18.166], [4.7, 9.633, 17.641], [2.251, 3.229, 17.9]]}, "structure_after_r2SCAN": {"cell_angstrom": [10.5, 10.5, 29.0], "elements": "O O O O O O Si O Si Si Si O O O O O Si Si Si O O O O O O Si Si Si O O O Si O O O O Si O O O O Si O O O O Si Si O O Si Si O O Si O O O O O Si Si Si Si O O O Si O O O Si O O Hf O O Hf Hf Hf O O O Hf O O O O Hf O O O Hf O O Hf O O O O Hf O Hf O O Hf O O O O O O Hf Hf Hf O Hf Hf O O O Hf Hf O Hf O O O Hf O Hf O O O O O O O O Hf Hf O O Hf O O O O Tc Y Tc O O O Y O O O", "tags": "01000110010010111010110110011101111010000110111101110000110000011010101022221112112112212212212122211122122221112211111112221112121121212122221111111111111111", "positions_angstrom": [[2.609, 7.785, 8.407], [6.53, 5.62, 11.793], [5.663, 5.964, 8.624], [4.306, 8.141, 6.458], [8.296, 1.01, 6.295], [7.908, 8.005, 12.075], [9.37, 2.408, 11.31], [8.242, 5.737, 7.618], [5.286, 4.387, 8.557], [9.061, 4.619, 13.367], [10.488, 8.053, 6.572], [6.395, 3.799, 7.548], [6.014, 2.37, 13.016], [2.153, 3.563, 5.838], [4.968, 3.884, 10.057], [1.128, 9.656, 9.731], [3.601, 4.409, 10.802], [8.825, 5.439, 6.132], [1.26, 8.114, 9.257], [3.838, 4.085, 7.895], [5.418, 1.055, 10.641], [1.643, 5.616, 12.708], [0.274, 1.742, 6.128], [5.37, 8.373, 11.968], [9.429, 6.981, 17.488], [6.728, 1.001, 6.625], [0.624, 3.317, 6.372], [4.406, 7.762, 13.14], [7.885, 6.757, 9.86], [10.086, 3.399, 10.248], [6.477, 1.127, 8.253], [5.894, 0.116, 9.385], [3.836, 3.836, 12.302], [6.927, 9.582, 10.128], [10.061, 0.948, 11.01], [6.797, 8.0, 7.642], [0.982, 3.246, 9.415], [1.538, 8.068, 6.054], [9.853, 0.628, 8.323], [2.889, 5.972, 6.383], [6.051, 10.086, 6.201], [2.248, 6.702, 11.701], [1.451, 1.695, 9.379], [4.785, 4.361, 5.478], [4.561, 6.198, 13.614], [2.187, 3.985, 10.159], [4.045, 0.434, 17.202], [0.343, 0.542, 9.616], [9.567, 6.902, 5.834], [9.065, 5.649, 12.11], [6.79, 9.098, 11.687], [7.839, 6.488, 11.451], [9.976, 4.324, 5.803], [4.895, 9.647, 8.523], [7.15, 6.618, 8.436], [6.222, 2.207, 5.641], [2.897, 7.938, 12.556], [1.185, 7.231, 10.597], [7.487, 4.775, 5.369], [0.604, 3.731, 7.927], [3.409, 4.463, 6.361], [5.507, 8.925, 7.204], [6.265, 3.812, 5.927], [6.519, 1.429, 11.81], [3.506, 6.025, 10.868], [0.049, 7.833, 8.224], [7.778, 2.177, 11.098], [2.859, 7.511, 6.823], [7.579, 4.52, 14.114], [9.984, 9.557, 6.223], [6.92, 10.5, 12.534], [9.77, 0.587, 6.716], [9.093, 3.42, 21.399], [2.1, 8.671, 21.406], [7.343, 10.085, 21.884], [3.843, 1.025, 23.413], [0.256, 2.686, 19.232], [1.961, 1.716, 19.581], [2.61, 7.7, 19.523], [5.595, 2.172, 22.987], [9.538, 3.145, 12.782], [3.799, 9.402, 19.852], [3.848, 8.716, 23.364], [5.685, 4.542, 13.223], [6.067, 7.397, 17.409], [2.096, 5.95, 21.596], [7.346, 6.276, 23.408], [7.255, 7.212, 19.625], [7.345, 4.835, 21.883], [2.096, 3.422, 21.402], [5.25, 1.525, 17.656], [5.598, 3.418, 21.4], [3.844, 10.084, 21.888], [10.146, 5.282, 19.683], [9.095, 8.669, 21.402], [5.575, 8.59, 19.2], [0.346, 6.276, 23.411], [5.593, 0.698, 21.599], [7.345, 1.026, 23.409], [9.933, 5.174, 14.624], [7.773, 0.405, 17.846], [9.333, 9.809, 17.824], [9.094, 2.173, 22.984], [3.846, 3.467, 23.358], [2.269, 5.373, 16.091], [2.097, 7.42, 22.988], [2.095, 0.699, 21.598], [0.344, 1.027, 23.411], [3.847, 6.274, 23.409], [2.272, 8.295, 17.73], [4.445, 6.836, 19.399], [0.507, 8.076, 19.497], [0.345, 10.086, 21.887], [3.845, 4.835, 21.882], [9.093, 3.707, 18.951], [3.889, 1.951, 19.987], [6.136, 8.631, 15.82], [9.304, 7.103, 19.458], [7.32, 4.515, 19.839], [3.916, 0.75, 15.636], [9.804, 0.658, 13.858], [5.596, 7.422, 22.984], [2.095, 2.172, 22.986], [0.344, 8.717, 23.362], [5.601, 2.65, 19.361], [0.745, 0.088, 19.748], [6.996, 10.055, 19.494], [9.095, 0.696, 21.596], [0.812, 9.607, 18.02], [5.593, 8.67, 21.4], [8.641, 5.993, 15.973], [6.968, -0.023, 16.044], [5.596, 5.947, 21.594], [9.244, 1.814, 16.33], [7.342, 8.718, 23.359], [7.682, 2.186, 18.758], [7.345, 3.469, 23.36], [1.129, 2.564, 14.865], [0.342, 3.468, 23.358], [0.345, 4.836, 21.884], [9.096, 7.422, 22.987], [9.096, 5.948, 21.597], [7.7, 4.833, 17.341], [6.235, 5.722, 18.541], [4.91, 4.246, 18.59], [10.443, 4.383, 17.222], [4.665, 3.78, 14.874], [0.799, -0.015, 16.02], [1.646, 4.632, 17.491], [2.58, 4.337, 14.043], [10.492, 1.296, 15.232], [2.037, 5.649, 18.81], [7.555, 7.408, 15.191], [4.757, 8.629, 14.465], [5.597, 1.887, 15.193], [2.578, 0.551, 17.962], [4.856, 9.525, 17.447], [2.416, 3.134, 17.742]]}, "run_times": ["melt and quench of 2 cells with the learned potential PET-MAD, 64 runs (158 atoms): 2,080 to 5,128 s each on 4 vCPUs (AMD EPYC, Intel Xeon).", "r²SCAN relaxation, 128 runs (158 atoms): 125 to 677 s each on 16 vCPUs (AMD EPYC, Intel Xeon).", "HSE06 single point, 3 runs (158 atoms): 720 to 1,061 s each on 16 vCPUs (AMD EPYC)."]}